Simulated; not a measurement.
{"formula": "LiI", "space_group": "P6_3mc", "property": "band gap under pressure", "method": {"name": "r²SCAN+rVV10, from cells of slightly less and more volume with the shape and atoms relaxed, at 0 K", "program": "dft", "known_error": "In our tests of r²SCAN on nine mostly stiff crystals without moments, the gap's dE/d ln V was on average 1.0 eV from the measured one and its dE/dP 7 meV per GPa, though a soft crystal's error per GPa can be many times that."}, "notes": ["The slopes leave out spin–orbit coupling, which can change them.", "The remaining notes are on the crystal's structure and ground state.", "The gap of a halide in r²SCAN+rVV10 is typically 25 to 35% too narrow, by our tests.", "With spin–orbit coupling a gap in r²SCAN+rVV10 is usually too narrow, so it needn't be nearer the real one than the gap without."], "values": {"gap_slope_with_pressure_meV_per_GPa": 160, "gap_slope_with_log_volume_eV": -2.73, "least_direct_gap_slope_with_log_volume_eV": -2.73, "hydrostatic_bulk_modulus_GPa": 17.1}, "measured": ["Measured on LiI (Fm-3m): bulk modulus 17.1 GPa (ultrasonics).", "Measured on LiI (rock salt, Fm-3m): bulk modulus 17.08 GPa (single crystal, 295 K, isothermal, converted from adiabatic, ultrasonic pulse).", "Measured on LiI (rocksalt, Fm-3m): bulk modulus 17.27 GPa (298 K, isothermal, from compiled elastic constants)."], "structure": {"cell": {"a": 4.503, "c": 7.311}, "sites": [["Li", "2b", "1/3", "2/3", 0], ["I", "2b", "1/3", "2/3", 0.377]], "relaxed_in": "r²SCAN+rVV10", "starting_structure": "a calculated one from the Materials Project"}, "ground_state": {"method": "r²SCAN+rVV10", "program": "dft", "energy_above_hull_meV_per_atom": 0, "band_gap_eV": 5.03, "band_gap_with_spin_orbit_eV": 4.71, "magnetic_order": "none"}, "notes_on_the_results": {"notes": ["With 2% less and more volume (steps of 0.02 in ln V), and the shape and atoms relaxed, the pressure changes by +0.36 and −0.33 GPa, which is a bulk modulus of 17.1 GPa. Each 1% of volume changes a by 0.34% and c by 0.33%.", "The r²SCAN+rVV10 gap changes by +55 meV when squeezed and by −54 meV when stretched, so dE/d ln V is −2.73 eV and dE/dP is 159.9 meV per GPa.", "The gap stays direct, so the least direct gap has nearly the same slope."]}, "run_times": {"this_property": ["r²SCAN+rVV10 relaxation in a fixed cell, 5 runs (4 atoms, 320 k-points): from 7 s (1 step) to 17 s (3 steps) on 4 vCPUs (AMD EPYC), summing to 54 s.", "r²SCAN+rVV10 single point with band energies, 3 runs (4 atoms, bands at 39 k-points): from 8 s (100 k-points) to 8 s (75 k-points) on 4 vCPUs (AMD EPYC), summing to 24 s.", "Together these used 5.2 vCPU-minutes."]}}